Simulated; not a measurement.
{"formula": "ScZr2Pd3", "space_group": "P4/mmm", "property": "orbital make-up of the electronic states", "method": {"name": "r²SCAN, with Löwdin's projections of the states", "program": "our DFT code", "known_error": "In our tests on 61 crystals, our DFT code and VASP agreed within 0.05 eV on a centre and 1 point on a share nine times in ten, but another choice of orbitals often changes a share by 10 to 60% of itself, and typically moves a centre by 0.1 eV, or by 0.3 for an early metal's d and 0.7 for a metal's p."}, "notes": ["Our DFT code projects the states on free atoms' orbitals, made orthogonal by Löwdin's method, and our own script averages over energy, so counts and shares are approximate.", "A shell's centre is the mean energy of the middle 80% of its filled states, over all its element's atoms, and its marks are the means around their 10% and 90% points. Its count includes its share of the bonds, so a formally empty shell has one too.", "Energies are from the Fermi level, and states are counted down to −12 eV, or −17 for Sc 3d and Zr 4d. A shell may have gaps between its marks, so its centre is a mean and needn't be a level. Weight in a distant band can pull a mark far out, and the centre too.", "Densities of states are of both spins, and are converged to about 5%, except beside narrow peaks and in dips. Those at the Fermi level are averaged over about 0.1 eV, so beside a steep edge they take in its tail.", "The rest of the states lies in shells that aren't named, such as most elements' outer s, or in no orbital, as between the atoms. Most metals' empty p shells aren't projected on, so their neighbours' counts and shares take in part of that weight.", "The d shell of Sc is wide enough to take in part of the neighbours' states, so its weight in the filled states and at the Fermi level can be too high."], "caution": "The crystal's structure or ground state is in some doubt; see the notes after the results.", "values": {"filled_shells": {"Sc 3d": {"electrons_per_atom": 1.7, "centre_eV": -2.49, "lower_mark_eV": -4.7, "upper_mark_eV": -0.3}, "Zr 4d": {"electrons_per_atom": 2.9, "centre_eV": -2.35, "lower_mark_eV": -4.8, "upper_mark_eV": -0.2}, "Pd 4d": {"electrons_per_atom": 9.2, "centre_eV": -3.79, "lower_mark_eV": -4.7, "upper_mark_eV": -2.4}}, "states_at_the_fermi_level_per_eV_per_atom": 0.81, "mean_states_per_eV_per_atom_in_ranges_from_the_fermi_level": {"−1.5 to 0 eV": 0.63, "−0.3 to 0 eV": 0.84, "0 to 0.3 eV": 0.91, "0 to 1.5 eV": 1.07}, "shares_at_the_fermi_level_percent": {"Zr 4d": 51, "Pd 4d": 16, "Sc 3d": 14, "the rest": 19}, "states_at_the_fermi_level_per_eV_per_atom_of_its_element": {"Sc 3d": 0.66, "Zr 4d": 1.25, "Pd 4d": 0.27}}, "structure": {"cell": {"a": 3.253, "c": 10.384}, "sites": [["Sc", "1a", 0, 0, 0], ["Zr", "2g", 0, 0, 0.3307], ["Pd", "1d", 0.5, 0.5, 0.5], ["Pd", "2h", 0.5, 0.5, 0.1587]], "relaxed_in": "r²SCAN", "starting_structure": "a calculated one from the Alexandria database"}, "ground_state": {"method": "r²SCAN", "program": "our DFT code", "energy_above_hull_meV_per_atom": 71, "magnetic_order": "antiferromagnetic", "kind_of_order_is_decided_in_this_method": false}, "notes_on_the_results": {"notes": ["Within 1.5 eV of the Fermi level the density of states, per eV and atom and averaged over about 0.1 eV, is highest (1.27) at +0.90 eV. Within 1.5 eV of the Fermi level it is lowest (0.35) at −1.10 eV.", "The remaining notes are on the crystal's structure and ground state.", "The magnetic order is undecided, since the lowest states are too close to rank with confidence. DFT often gives a metal weak moments that the real one lacks, so this one's may not be real."]}, "run_times": {"this_property": ["Our DFT code, r²SCAN single point with density of states (6 atoms, 484 k-points, 2,800-point k-mesh for the density of states, spin-polarised): 65 s on 16 vCPUs (AMD EPYC)."]}}